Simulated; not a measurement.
{"property": "core-level binding energies and their shifts (XPS)", "surface": "α-cristobalite SiO₂(101) with 4.9 single silanols per nm²", "species": "What this step leaves on the surface.", "step": "Next cycle's ligand exchange, on α-cristobalite SiO₂(101) with 4.9 single silanols per nm²: first GeCl₄ binds at O–H and loses Cl as HCl; then H₂O replaces the grafted group's Cl with OH, releasing HCl (three times); and in this step HfCl₄ binds at the grafted group's O–H and loses Cl as HCl", "equation": "Ge–O–H* + HfCl₄ → Ge–O–HfCl₃* + HCl", "notation": "A star marks what is bound to the surface. The atoms before a grafted atom count the surface's hydrogens that its ligands have taken, and it may be bonded to more.", "molecules": ["GeCl₄, germanium tetrachloride", "H₂O, water", "HfCl₄, hafnium tetrachloride", "HCl, hydrogen chloride"], "structure_from": "r²SCAN+rVV10 in our DFT code relaxed it, after a search with a learned potential. In that functional the step's energy is -0.59 eV, where a negative one is downhill. That doesn't show that the step occurs, and the product may have lower forms.", "series": ["Core levels after a step on α-cristobalite SiO₂(101) with 4.9 single silanols per nm²: first GeCl₄ binds at O–H and loses Cl as HCl; then H₂O replaces the grafted group's Cl with OH, releasing HCl (three times); and in this step MCl₄ binds at the grafted group's O–H and loses Cl as HCl, changing the central atom M", "Core levels after a step on α-cristobalite SiO₂(101) with 4.9 single silanols per nm²: first GeCl₄ binds at O–H and loses Cl as HCl; then H₂O replaces the grafted group's Cl with OH, releasing HCl (three times); and in this step HfL₄ binds at the grafted group's O–H and loses L as HL, changing the ligand L", "Core levels after a step on α-cristobalite SiO₂(101) with 4.9 single silanols per nm², at a grafted M–OH: HfCl₄ binds at O–H and loses Cl as HCl, changing the hydroxide or amide that is grafted beneath"], "slab": "The slab was cut from the bulk crystal, with two sheets of tetrahedra. Its lowest layers are held at the bulk's places, and their cut bonds are capped with H. Its top was annealed with the learned potential PET-MAD-S 1.6, and r²SCAN+rVV10 then chose among several forms. Here its cell has 67 O, 32 Si, 17 H, Ge, Hf and 3 Cl in all, on 1.63 nm², which makes 0.61 of the added species per nm².", "definition": "A binding energy is the energy that takes one electron out of that atom's core shell, with the other electrons relaxed and the nuclei held, as in the main line of an X-ray photoelectron spectrum (XPS). It counts from the clean face's vacuum level, with the substrate's own lines held where they are on the clean face, as spectra are aligned in practice. A measured spectrum counts from the sample's Fermi level, and so lies several eV lower, so it's the distances between the lines here, the substrate's included, that compare with one. A shift is this line less the other, so that a positive one is a higher binding energy. Its initial-state part is the change in the depth of the shell's Kohn–Sham level without a hole, and its final-state part is the rest, which is negative where the hole is better screened. Satellites, multiplets and vibrations are left out.", "method": "Plane-wave PAW DFT in VASP 6.6.1, in r²SCAN, HSE06 and PBEsol, all on that one structure, with a cutoff of 450 eV, real-space projectors, Gaussian smearing of 0.05 eV, the Γ point, and the Coulomb kernel cut off across the vacuum. The PAW files are O, Si_GW, H, Ge_d, Hf_sv_GW and Cl_GW. Each energy is the difference of two self-consistent total energies, with and without the hole (ΔSCF). The hole is spherical and has no spin, and the rest of the core is frozen. The runs have no spin. The electron leaves the slab. Our own classical correction turns the thin slab, with a hole in every cell, into a thick solid with one hole. It treats the hole as a charge in a layered dielectric (after Komsa and Pasquarello, Phys. Rev. Lett. 110, 095505, 2013), whose permittivity is the slab's own answer to a field in r²SCAN. With a hole the bands' fillings are held, with few or no empty bands, so VASP's warnings of too few bands and of their order are expected. The energy is minimised until a step gains under 3 meV, or for at most 16 steps (twice, if those still gain over 30), in PBEsol from the ground state's orbitals, and then in each other functional from the last one's. That aims at the state which grows out of the ground state, though where the hole pulls an empty level down, electrons can drift into it. Ge's 3d shell is in the valence, so a hole in its 3p shell stands in for one in 3d. Charges are Bader's, from critic2, and count the hole's own. They're only a rough guide to a shift, since a hole makes its atom's basin swell, and the border between two atoms of one element moves easily. So a species' gain of Bader electrons overstates what the hole draws from the slab, most of all where its atom is bonded to the surface. A bond here is a distance within about 0.4 Å of the sum of two covalent radii.", "scale": "The calculation gives only differences, so each functional is made to match one measured line of each element, which no shift depends on: Hf 4f7/2 at 14.2 eV from the Fermi level in hafnium (as given by the X-Ray Data Booklet), with HSE06 made to match r²SCAN on HfCl4 gas instead; Ge 3d5/2 at 36.85 eV in GeH4 gas (our estimate from the unresolved doublet's 36.9 eV in Perry and Jolly, 1973, on a later calibration); Cl 2p3/2 at 207.39 eV in HCl gas (as given by Beach, 1985); O 1s at 539.9 eV in H2O gas (as given by Ozaki et al., 2016); Si 2p3/2 at 107.1 eV in SiH4 gas (our estimate from the 107.3 eV that Ozaki et al., 2016 give for Si 2p, which we take for the doublet's centre). ", "known_errors": "Our lab check was on OH, water and small molecules on oxides, half of them on TiO₂. r²SCAN missed 14 measured shifts between two lines of one element in one sample by 0.30 eV on average, or 11% of their mean size (HSE06 by 0.31 eV and PBEsol by 0.29 eV), and by 1.1 at most, and had the right sign in 14 of the 14 of 0.2 eV or more. It missed 4 distances between lines of unlike elements by 0.34 eV on average, or 0.16% (HSE06 by 0.26 eV and PBEsol by 0.53 eV), and by 0.5 at most. That met our own marks. It had no case like this one, with such a species on this sort of substrate, so these values' errors may be larger. A transition metal's own line in a compound is less sure: r²SCAN missed 6 measured shifts of Ti, Cr, Fe and Co between gases by 0.45 eV on average, or 18% (HSE06 by 0.30 eV). The scale of Hf is set in a metallic crystal, and carries over to other materials less well. On such scales r²SCAN's binding energies of gases were off from measurements by -0.1 to +0.1 eV for Sn, -1.2 to -0.3 eV for Ti, -1.1 to -0.3 eV for Cr, +0.3 to +0.4 eV for Fe and +0.2 to +0.9 eV for Co (at most 0.3%), and no other element was tested. A distance between such a line and another element's has that error too, and shifts between like compounds should be surer. On the molecules by which we chose the PAW files, r²SCAN's shifts differed on average from those of all-electron PySCF, whose whole core relaxes, by 0.04 eV for Hf (2%; 3 molecules; 0.25 eV in the final-state part alone), 0.04 eV for Ge (1%; 5 molecules; 0.10 eV in the final-state part alone), 0.09 eV for Cl (3%; 7 molecules; 0.03 eV in the final-state part alone), 0.03 eV for O (2%; 8 molecules; 0.05 eV in the final-state part alone) and 0.18 eV for Si (7%; 6 molecules; 0.11 eV in the final-state part alone). In tests on a few insulators and semiconductors, a line moved by 0.03 eV on average and 0.16 at most with the holes twice as far apart, at the same coverage (21 holes, in PBEsol); by 0.03 eV on average and 0.10 at most with a thicker slab (9 holes, in PBEsol); by 0.01 eV on average and 0.08 at most with a finer k-mesh (15 holes, in PBEsol); by 0.03 eV on average and 0.13 at most with a cutoff of 600 eV and exact projectors (9 holes, in r²SCAN). Between our thin slabs of one compound, the distance of the substrate's own lines from each other varies by up to about 0.4 eV (0.7 in SrTiO₃). No shift of a surface species from a free molecule was checked against measurements, and such a one also has the error of the face's vacuum level. The lines are for this coverage, and include the field of the species in the other cells. In three PBEsol tests outside metals, a quarter of the coverage moved a line by 0.14 to 0.37 eV, or 14 to 27% of the species' change to the vacuum level. A line also depends on its structure: bonds 0.02 Å shorter moved one molecule's Hf 4f by 0.22 eV.", "substrate": {"about": "Its own lines are of a hole on one atom near the clean slab's middle, which is only 4 Å under its outermost atoms, moved by their initial-state shifts to the mean of that element's atoms there.", "binding_energy_eV": {"Si 2p3/2": {"r²SCAN": 108.64, "HSE06": 108.69, "PBEsol": 108.4}, "O 1s": {"r²SCAN": 537.97, "HSE06": 537.95, "PBEsol": 537.94}}, "electronic_permittivity_in_the_slab's_middle_in_r²SCAN": 2.2, "change_of_the_vacuum_level_from_the_clean_face's_in_r²SCAN_eV": 0.54}, "lines": [{"line": "Hf 4f7/2", "atom": "Hf1", "which_is": "Hf in Cl3GeH2HfO3, bonded to O and 3 Cl, and to O of the surface", "atoms_like_it_with_itself": 1, "bond_lengths_ang": {"O": [1.92], "Cl": [2.31, 2.42, 2.42], "surface O": [2.25]}, "height_over_the_clean_face's_outermost_heavy_atom_ang": 1.9, "binding_energy_eV": {"r²SCAN": 23.11, "HSE06": 23.12, "PBEsol": 22.7}, "shifts": [{"from": "free HfCl4's Hf bonded to 4 Cl", "eV": {"r²SCAN": -1.16, "HSE06": -1.14, "PBEsol": -1.19}, "initial-state_part_in_r²SCAN_eV": -0.54, "final-state_part_in_r²SCAN_eV": -0.62}], "in_r²SCAN": {"bader_charge_without_and_with_the_hole_e": [2.47, 2.53], "species'_gain_of_bader_electrons_with_the_hole": 0.17, "correction_for_the_hole's_images_already_included_eV": 2.26}}, {"line": "Ge 3d5/2", "atom": "Ge2", "which_is": "Ge in Cl3GeH2HfO3, bonded to 3 O, and to O of the surface", "atoms_like_it_with_itself": 1, "bond_lengths_ang": {"O": [1.73, 1.74, 1.75], "surface O": [1.78]}, "height_over_the_clean_face's_outermost_heavy_atom_ang": 1.1, "binding_energy_eV": {"r²SCAN": 37.81, "HSE06": 37.93, "PBEsol": 37.68}, "shifts": [{"from": "free GeCl4's Ge bonded to 4 Cl", "eV": {"r²SCAN": -1.61, "HSE06": -1.59, "PBEsol": -1.57}, "initial-state_part_in_r²SCAN_eV": -1.29, "final-state_part_in_r²SCAN_eV": -0.32}], "in_r²SCAN": {"bader_charge_without_and_with_the_hole_e": [2.49, 2.8], "species'_gain_of_bader_electrons_with_the_hole": 0.22, "correction_for_the_hole's_images_already_included_eV": 2.17}}, {"line": "Cl 2p3/2", "atom": "Cl3", "which_is": "Cl in Cl3GeH2HfO3, bonded to Hf", "atoms_like_it_with_itself": 3, "bond_lengths_ang": {"Hf": [2.42]}, "hydrogen_bonds": ["accepted from O, 2.20 Å from the H"], "height_over_the_clean_face's_outermost_heavy_atom_ang": 1.2, "binding_energy_eV": {"r²SCAN": 204.56, "HSE06": 204.57, "PBEsol": 204.57}, "shifts": [{"from": "free HfCl4's Cl bonded to Hf", "eV": {"r²SCAN": -1.57, "HSE06": -1.58, "PBEsol": -1.57}, "initial-state_part_in_r²SCAN_eV": -0.84, "final-state_part_in_r²SCAN_eV": -0.73}], "in_r²SCAN": {"bader_charge_without_and_with_the_hole_e": [-0.66, 0.07], "species'_gain_of_bader_electrons_with_the_hole": 0.11, "range_of_the_like_atoms'_initial-state_shifts_from_this_one_eV": [-0.05, 0.07], "correction_for_the_hole's_images_already_included_eV": 2.2}}, {"line": "O 1s", "atom": "O4", "which_is": "O in Cl3GeH2HfO3, bonded to H and Ge", "atoms_like_it_with_itself": 2, "bond_lengths_ang": {"H": [0.99], "Ge": [1.75]}, "hydrogen_bonds": ["accepted from O, 1.79 Å from the H", "donated to O, 1.71 Å from the H"], "height_over_the_clean_face's_outermost_heavy_atom_ang": 1.0, "binding_energy_eV": {"r²SCAN": 537.86, "HSE06": 537.88, "PBEsol": 537.86}, "shifts": [{"from": "the substrate's own line", "eV": {"r²SCAN": -0.11, "HSE06": -0.07, "PBEsol": -0.08}, "initial-state_part_in_r²SCAN_eV": 0.04, "final-state_part_in_r²SCAN_eV": -0.15}, {"from": "free H2O's O bonded to 2 H", "eV": {"r²SCAN": -2.03, "HSE06": -2.02, "PBEsol": -2.04}, "initial-state_part_in_r²SCAN_eV": 0.63, "final-state_part_in_r²SCAN_eV": -2.66}], "in_r²SCAN": {"bader_charge_without_and_with_the_hole_e": [-1.31, -0.82], "species'_gain_of_bader_electrons_with_the_hole": 0.18, "range_of_the_like_atoms'_initial-state_shifts_from_this_one_eV": [0.0, 0.1], "correction_for_the_hole's_images_already_included_eV": 2.15}}, {"line": "O 1s", "atom": "O5", "which_is": "O in Cl3GeH2HfO3, bonded to Ge and Hf", "atoms_like_it_with_itself": 1, "bond_lengths_ang": {"Ge": [1.74], "Hf": [1.92]}, "height_over_the_clean_face's_outermost_heavy_atom_ang": 2.2, "binding_energy_eV": {"r²SCAN": 536.97, "HSE06": 536.98, "PBEsol": 537.05}, "shifts": [{"from": "the substrate's own line", "eV": {"r²SCAN": -1.0, "HSE06": -0.98, "PBEsol": -0.89}, "initial-state_part_in_r²SCAN_eV": -0.14, "final-state_part_in_r²SCAN_eV": -0.86}, {"from": "free H2O's O bonded to 2 H", "eV": {"r²SCAN": -2.93, "HSE06": -2.92, "PBEsol": -2.85}, "initial-state_part_in_r²SCAN_eV": 0.44, "final-state_part_in_r²SCAN_eV": -3.37}], "in_r²SCAN": {"bader_charge_without_and_with_the_hole_e": [-1.21, -0.71], "species'_gain_of_bader_electrons_with_the_hole": 0.15, "correction_for_the_hole's_images_already_included_eV": 2.23}}, {"line": "O 1s", "atom": "O6", "which_is": "surface O bonded to H and Si, and to Hf of the species", "atoms_like_it_with_itself": 1, "bond_lengths_ang": {"H": [0.98], "Si": [1.69], "species Hf": [2.25]}, "hydrogen_bonds": ["donated to O, 2.03 Å from the H"], "height_over_the_clean_face's_outermost_heavy_atom_ang": 0.0, "binding_energy_eV": {"r²SCAN": 539.56, "HSE06": 539.57, "PBEsol": 539.42}, "shifts": [{"from": "the substrate's own line", "eV": {"r²SCAN": 1.58, "HSE06": 1.62, "PBEsol": 1.48}, "initial-state_part_in_r²SCAN_eV": 1.61, "final-state_part_in_r²SCAN_eV": -0.03}], "in_r²SCAN": {"bader_charge_without_and_with_the_hole_e": [-1.48, null], "correction_for_the_hole's_images_already_included_eV": 2.09}}, {"line": "O 1s", "atom": "O7", "which_is": "surface O bonded to Si, and to Ge of the species", "atoms_like_it_with_itself": 1, "bond_lengths_ang": {"Si": [1.62], "species Ge": [1.78]}, "height_over_the_clean_face's_outermost_heavy_atom_ang": -0.4, "binding_energy_eV": {"r²SCAN": 537.61, "HSE06": 537.61, "PBEsol": 537.59}, "shifts": [{"from": "the substrate's own line", "eV": {"r²SCAN": -0.36, "HSE06": -0.34, "PBEsol": -0.35}, "initial-state_part_in_r²SCAN_eV": 0.15, "final-state_part_in_r²SCAN_eV": -0.51}], "in_r²SCAN": {"bader_charge_without_and_with_the_hole_e": [-1.49, -0.85], "correction_for_the_hole's_images_already_included_eV": 2.09}}], "agreement_of_the_functionals": {"shifts_whose_sign_they_agree_on": 8, "shifts_whose_sign_they_disagree_on": 0, "other_shifts_within_0.1_eV_of_zero_in_one_or_more": 1, "their_mean_span": "0.06 eV, or 4% of the shifts' mean size"}, "clean_face's_top_atoms'_binding_energies_in_r²SCAN_eV": ["O bonded to H and Si, 0.3 Å deep: 538.52", "O bonded to 2 Si, 1.3 Å deep: 538.13", "O bonded to 2 Si, 1.9 Å deep: 538.04", "O bonded to 2 Si, 2.9 Å deep: 537.98"], "structure": {"about": "In Å, with z along the outward normal. The atoms with lines are numbered, and the rest of the species and the slab's nearest atoms follow.", "cell_ang": [[12.857, 0.0, 0.0], [-2.052, 12.692, 0.0], [0.0, 0.0, 23.0]], "atoms": ["Hf1 0.00 0.00 0.00", "Ge2 -3.17 -0.03 -0.75", "Cl3 0.42 2.30 -0.63", "O4 -4.14 1.42 -0.86", "O5 -1.87 0.22 0.38", "O6 1.23 -0.31 -1.86", "O7 -2.21 -0.29 -2.22", "H -3.55 2.16 -1.11", "O -4.13 -1.43 -0.39", "H -5.02 -1.40 -0.77", "Cl -0.22 -2.41 -0.16", "Cl 1.14 0.05 2.01", "H 1.39 -1.27 -2.01", "Si -2.38 -1.01 -3.66", "Si 1.49 0.56 -3.29", "O -2.38 3.26 -1.70", "H -5.55 2.27 -1.56", "H 1.01 -3.40 -1.61", "H -1.54 3.08 -1.24", "O 1.69 -0.60 -4.39", "O -1.81 0.03 -4.77", "O -1.52 -2.37 -3.72", "O 0.17 1.39 -3.63", "O -3.91 -1.41 -4.00", "O -6.02 2.82 -2.22", "O 2.77 1.53 -3.19", "O -6.38 -1.53 -3.18", "O 1.57 -3.25 -2.39", "Si -2.21 3.84 -3.22", "O -5.23 0.80 -3.77", "Si -1.03 1.45 -4.73", "O -7.72 -3.15 -1.71", "O -3.59 4.59 -3.60", "Si -5.37 -0.76 -4.18", "O 3.90 -1.74 -3.63", "Si -6.12 2.15 -3.69"]}, "run_times": ["the ground state of a slab in VASP, in PBEsol and then r²SCAN and then HSE06, with its answer to a field (121 atoms): 1,599 s on 16 vCPUs (Intel Xeon).", "a core hole of a slab in VASP, in PBEsol and then r²SCAN and then HSE06, 7 runs (121 atoms): 761 to 1,331 s each on 16 vCPUs (AMD EPYC, Intel Xeon)."]}